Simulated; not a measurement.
{"material": "amorphous SiO₂/largely crystalline HfO₂ with an oxide layer of Cs", "family": "dipole layers between amorphous silica and largely crystalline hafnia", "design": {"dopant": "Cs", "codopant": null, "share": 50}, "added_cations_1e14_per_cm2": {"Cs": 7.26}, "method": "Learned potentials made this structure. NEP89 quenched the two films, and PET-MAD relaxed them, and then, with every mass set to 25 u, melted the middle of the stack at 5000 K, held it at 3200 K for 4.5 ps, cooled it to 1400 K in 9 ps and then to 100 K, and relaxed it. r²SCAN at 500 eV (PAW, Γ point, dipole correction) then relaxed it for up to 12 steps, towards 0.12 eV/Å. Atoms tagged 0 stayed where the potentials put them, and those tagged 2 moved as one body. The undoped stacks' and crystalline oxides' values were calculated beforehand in the DFT code, with the same PAW files. A threshold shift is the vacuum step of a blank, which is the same stack with a layer of HfO₂, less this stack's.", "check_against_measurements": "This method missed its check: for six elements, differences between mean shifts were 0.32 V off, where 0.25 was allowed and predicting no change gives 0.44. That supports a large change's direction, and not its size. The other quantities are unchecked. No measured shift was compared for Cs.", "limits": "There is no silicon channel, gate metal or fixed charge, and the layer was put at the interface by hand. The potentials have no explicit long-range electrostatics. PET-MAD's energies favour large dipoles more than r²SCAN's do, so it probably exaggerates differences between layers. The slab's free faces can set its gap. The melt's height is fixed by an assumed volume for each oxide, which the added thickness mostly repeats.", "note": "This is one small glass. Its step scatters from glass to glass by 0.6 to 1.2 V, depending on the layer, so only the mean of many is a prediction. A state's shares are as the DFT code divides it among the atoms, and another division would give other shares.", "zero_of_the_shifts": "The blank only adds HfO₂ to HfO₂, which should shift nothing, yet its vacuum step lies 0.26 ± 0.05 V from that of the stack with no layer, for an unknown cause. So the zero of these shifts is unsure by about that much, and those from the blank were mostly more negative than the measured ones.", "threshold_shift_of_all_cells_V": {"mean": -2.41, "standard_error": 0.131, "cells": 118, "mean_from_the_stack_with_no_layer": -2.133}, "r2SCAN": {"vacuum_step_hafnia_less_silica_eV": -0.253, "slab_gap_eV": 4.098, "highest_filled_state_shares": {"O": 0.94, "Si": 0.0, "Hf": 0.05, "Cs": 0.01}, "lowest_empty_state_shares": {"O": 0.63, "Si": 0.19, "Hf": 0.03, "Cs": 0.14}, "threshold_shift_V": -1.75, "largest_force_left_eV_per_angstrom": 0.23, "dopants": {"Cs": {"effective_coordination_number": 5.47, "oxygen_bond_angstrom": 3.082, "share_of_its_oxygens_on_Si": 0.45, "share_of_its_oxygens_on_Hf": 0.64}}, "Si_O_Si_bridges": 45, "oxygens_on_one_Si": 6, "O_O_bonds": 0}, "structure_from_the_learned_potentials": {"cell_angstrom": [10.5, 10.5, 31.0], "elements": "O O Si O Si Si Si O O O O Si O O O O O O O Si O Si O Si O Si Si O O Si O Si O O O O O Si O O Si O Si Si O O Si O O O O Si Si O O O Si O Si O O O O O O O O Si O Si Si O Hf O O Hf O Hf O O Hf O Hf O O O O O Hf Hf O O Hf O O O O Hf O O Hf O O O O O O O Hf Hf O O O O Hf O Hf O Hf Hf O O Hf Hf Hf O O Hf O O Hf O Hf O O O O Hf O Hf O O O O Cs O Cs Cs O O Cs Cs Cs Cs Cs O", "tags": "011100011011011010010101011011011011110001000101111110110001100010011101221111111222212112211211212112111122122121222221122211212222211122112121111111111111", "positions_angstrom": [[1.367, 3.552, 9.15], [2.85, 8.46, 13.248], [6.804, 4.998, 9.632], [5.831, 4.981, 12.876], [2.68, 0.043, 7.355], [1.785, 3.06, 7.654], [7.221, 2.867, 6.039], [4.378, 4.481, 17.528], [9.0, 9.507, 11.113], [1.906, 1.447, 7.587], [6.554, 0.366, 11.292], [5.925, 0.797, 12.719], [5.672, 4.278, 8.742], [7.175, 0.644, 13.752], [5.379, 7.647, 12.668], [3.459, 10.0, 8.701], [3.398, 4.055, 13.341], [0.466, 3.497, 6.729], [2.461, 7.602, 8.681], [0.881, 1.029, 12.809], [6.526, 1.433, 5.638], [4.18, 8.762, 12.397], [8.234, 2.994, 7.391], [7.89, 0.002, 10.411], [9.153, 5.465, 6.661], [5.306, 6.186, 11.925], [8.478, 2.882, 10.958], [6.089, 9.77, 6.872], [8.602, 1.445, 10.208], [5.689, 4.708, 16.611], [8.081, 5.749, 8.98], [0.139, 9.219, 11.048], [1.528, 4.713, 11.426], [5.876, 3.805, 6.252], [9.792, 0.751, 13.254], [0.476, 7.864, 11.935], [6.169, 6.164, 10.584], [0.83, 3.484, 10.674], [10.291, 7.312, 7.974], [7.688, 7.738, 7.449], [4.943, 3.433, 7.562], [8.299, 2.729, 12.568], [8.811, 6.591, 7.782], [9.366, 3.856, 6.509], [3.839, 0.305, 6.207], [3.85, 8.659, 10.832], [5.399, 0.698, 6.604], [1.765, 1.166, 14.094], [3.734, 5.97, 11.626], [1.782, 6.143, 13.513], [4.772, 10.172, 12.996], [1.346, 7.747, 13.374], [2.599, 5.198, 12.485], [5.242, 8.067, 8.662], [7.213, 3.754, 10.556], [0.997, 2.24, 11.677], [3.756, 8.474, 9.233], [8.5, 3.417, 5.119], [6.584, 8.789, 8.039], [5.323, 2.293, 12.974], [0.575, 8.195, 14.666], [1.533, 9.385, 7.058], [3.312, 3.668, 7.352], [7.314, 9.8, 9.088], [8.71, 2.25, 15.188], [0.505, 9.265, 9.451], [5.182, 1.82, 7.794], [8.536, 1.636, 13.769], [9.748, 3.792, 10.594], [4.995, 3.773, 13.594], [1.046, 8.33, 8.237], [1.1, 10.272, 11.786], [8.399, 9.65, 24.346], [4.901, 0.585, 25.874], [6.583, 6.536, 21.461], [8.714, 0.561, 20.175], [0.264, 1.575, 20.687], [6.995, 7.48, 18.188], [5.286, 1.983, 20.898], [5.0, 9.545, 21.945], [8.653, 3.739, 18.201], [10.146, 5.518, 24.065], [1.395, 4.399, 24.35], [3.149, 0.262, 24.062], [3.147, 5.509, 24.056], [8.375, 9.445, 22.173], [10.149, 0.267, 24.054], [8.098, 5.789, 18.561], [10.107, 3.203, 21.649], [6.649, 6.985, 25.447], [1.397, 0.584, 25.875], [10.242, 9.601, 19.98], [4.719, 0.066, 20.12], [1.394, 3.026, 25.824], [10.012, 4.231, 17.015], [7.982, 8.611, 17.072], [4.894, 3.027, 25.828], [8.241, 5.788, 20.614], [3.147, 2.983, 23.868], [6.861, 10.423, 20.094], [6.678, 3.088, 21.794], [8.396, 5.838, 25.881], [2.92, 9.767, 19.394], [6.775, 4.014, 20.01], [3.428, 3.794, 19.92], [1.459, 3.921, 22.146], [10.148, 8.241, 23.868], [6.648, 8.239, 23.864], [6.643, 8.501, 21.337], [10.149, 6.988, 25.453], [4.898, 5.836, 25.87], [4.904, 4.125, 22.296], [10.149, 2.991, 23.867], [8.372, 4.364, 22.25], [3.149, 6.982, 25.443], [3.148, 8.235, 23.859], [10.15, 1.734, 25.448], [6.65, 0.266, 24.057], [6.649, 1.732, 25.452], [3.288, 3.019, 21.713], [8.352, 1.884, 21.628], [8.399, 0.584, 25.874], [1.398, 9.649, 24.346], [3.148, 1.732, 25.452], [9.977, 8.355, 21.653], [3.043, 1.089, 21.301], [8.398, 8.279, 25.82], [1.551, 10.491, 20.598], [4.897, 8.277, 25.818], [8.4, 3.026, 25.822], [4.898, 4.394, 24.349], [6.649, 5.514, 24.058], [8.398, 4.401, 24.352], [8.709, 1.697, 18.583], [10.036, 6.472, 21.314], [8.225, 7.859, 20.039], [1.4, 8.278, 25.819], [4.9, 9.648, 24.346], [4.681, 1.374, 18.465], [5.076, 3.23, 19.007], [1.4, 5.837, 25.876], [9.604, 4.143, 19.977], [6.643, 2.987, 23.871], [6.729, 3.649, 17.322], [9.263, 4.932, 14.41], [5.345, 3.963, 15.147], [8.114, 8.341, 14.072], [2.093, 3.373, 16.16], [6.156, 6.253, 16.612], [5.588, 8.4, 19.399], [6.697, 0.666, 16.696], [3.277, 9.814, 15.896], [3.353, 6.794, 21.134], [0.253, 7.0, 17.816], [10.307, 0.212, 16.486], [1.262, 9.277, 22.127]]}, "structure_after_r2SCAN": {"cell_angstrom": [10.5, 10.5, 31.0], "elements": "O O Si O Si Si Si O O O O Si O O O O O O O Si O Si O Si O Si Si O O Si O Si O O O O O Si O O Si O Si Si O O Si O O O O Si Si O O O Si O Si O O O O O O O O Si O Si Si O Hf O O Hf O Hf O O Hf O Hf O O O O O Hf Hf O O Hf O O O O Hf O O Hf O O O O O O O Hf Hf O O O O Hf O Hf O Hf Hf O O Hf Hf Hf O O Hf O O Hf O Hf O O O O Hf O Hf O O O O Cs O Cs Cs O O Cs Cs Cs Cs Cs O", "tags": "011100011011011010010101011011011011110001000101111110110001100010011101221111111222212112211211212112111122122121222221122211212222211122112121111111111111", "positions_angstrom": [[1.367, 3.552, 9.15], [2.804, 8.507, 13.26], [6.819, 4.974, 9.647], [5.78, 4.894, 12.858], [2.68, 0.043, 7.355], [1.785, 3.06, 7.654], [7.221, 2.867, 6.039], [4.252, 4.303, 17.507], [9.002, 9.492, 11.105], [1.906, 1.447, 7.587], [6.533, 0.366, 11.223], [5.952, 0.719, 12.688], [5.672, 4.278, 8.742], [7.24, 0.512, 13.653], [5.26, 7.525, 12.687], [3.459, 10.0, 8.701], [3.366, 3.945, 13.228], [0.466, 3.497, 6.729], [2.461, 7.602, 8.681], [0.897, 1.033, 12.754], [6.526, 1.433, 5.638], [4.144, 8.719, 12.413], [8.234, 2.994, 7.391], [7.9, -0.003, 10.411], [9.153, 5.465, 6.661], [5.27, 6.094, 11.898], [8.476, 2.86, 10.984], [6.089, 9.77, 6.872], [8.617, 1.436, 10.203], [5.585, 4.475, 16.593], [8.081, 5.749, 8.98], [0.139, 9.2, 11.044], [1.438, 4.702, 11.441], [5.876, 3.805, 6.252], [9.843, 0.743, 13.275], [0.516, 7.819, 11.857], [6.202, 6.141, 10.6], [0.774, 3.482, 10.649], [10.291, 7.312, 7.974], [7.688, 7.738, 7.449], [4.943, 3.433, 7.562], [8.336, 2.688, 12.59], [8.811, 6.591, 7.782], [9.366, 3.856, 6.509], [3.839, 0.305, 6.207], [3.836, 8.628, 10.831], [5.399, 0.698, 6.604], [1.857, 1.251, 13.953], [3.743, 5.814, 11.458], [1.941, 6.146, 13.446], [4.828, 10.084, 12.971], [1.358, 7.699, 13.311], [2.618, 5.129, 12.403], [5.242, 8.067, 8.662], [7.197, 3.713, 10.558], [0.922, 2.201, 11.578], [3.756, 8.474, 9.233], [8.5, 3.417, 5.119], [6.584, 8.789, 8.039], [5.342, 2.204, 12.947], [0.472, 8.0, 14.559], [1.533, 9.385, 7.058], [3.312, 3.668, 7.352], [7.314, 9.8, 9.088], [8.599, 2.106, 15.244], [0.505, 9.265, 9.451], [5.182, 1.82, 7.794], [8.544, 1.561, 13.789], [9.701, 3.806, 10.549], [4.946, 3.666, 13.546], [1.046, 8.33, 8.237], [1.104, 10.25, 11.761], [8.271, 9.279, 24.262], [4.773, 0.214, 25.789], [6.483, 6.221, 21.361], [8.611, 0.202, 20.074], [0.14, 1.192, 20.605], [7.071, 7.214, 18.15], [5.154, 1.66, 20.815], [4.871, 9.19, 21.832], [8.574, 3.348, 18.076], [10.018, 5.147, 23.981], [1.266, 4.028, 24.266], [3.021, -0.109, 23.978], [3.019, 5.138, 23.971], [8.271, 9.091, 22.1], [10.021, -0.104, 23.97], [8.096, 5.432, 18.472], [9.977, 2.808, 21.578], [6.521, 6.614, 25.363], [1.269, 0.213, 25.79], [10.134, 9.236, 19.882], [4.61, -0.256, 20.007], [1.266, 2.655, 25.74], [10.106, 3.725, 17.068], [7.881, 8.4, 16.967], [4.766, 2.656, 25.744], [8.122, 5.416, 20.524], [3.018, 2.612, 23.784], [6.743, 10.075, 20.059], [6.566, 2.723, 21.722], [8.268, 5.466, 25.796], [2.829, 9.363, 19.288], [6.653, 3.703, 19.963], [3.279, 3.485, 19.842], [1.331, 3.552, 22.046], [10.019, 7.869, 23.783], [6.52, 7.868, 23.78], [6.549, 8.192, 21.288], [10.02, 6.617, 25.368], [4.77, 5.465, 25.785], [4.778, 3.771, 22.209], [10.021, 2.62, 23.782], [8.251, 4.004, 22.156], [3.021, 6.611, 25.359], [3.02, 7.864, 23.775], [10.021, 1.363, 25.364], [6.522, -0.105, 23.972], [6.521, 1.361, 25.368], [3.163, 2.66, 21.631], [8.227, 1.518, 21.534], [8.271, 0.213, 25.79], [1.27, 9.278, 24.262], [3.02, 1.361, 25.368], [9.862, 7.988, 21.56], [2.916, 0.737, 21.158], [8.269, 7.908, 25.736], [1.442, 10.1, 20.483], [4.769, 7.906, 25.733], [8.272, 2.655, 25.738], [4.769, 4.023, 24.265], [6.521, 5.142, 23.974], [8.27, 4.03, 24.268], [8.537, 1.326, 18.491], [9.94, 6.098, 21.214], [8.142, 7.53, 19.994], [1.272, 7.907, 25.734], [4.771, 9.277, 24.262], [4.566, 1.107, 18.401], [4.974, 2.956, 18.96], [1.272, 5.466, 25.792], [9.49, 3.737, 19.881], [6.515, 2.616, 23.787], [6.568, 3.366, 17.293], [9.821, 4.734, 14.507], [5.219, 3.803, 15.115], [8.037, 8.027, 14.061], [2.218, 2.46, 16.393], [6.077, 6.013, 16.602], [5.519, 8.081, 19.204], [6.439, 0.37, 16.487], [3.561, 7.83, 16.692], [3.426, 6.47, 21.287], [1.043, 5.475, 18.7], [10.299, -0.389, 16.411], [1.149, 8.919, 22.031]]}, "run_times": ["melt and quench of 2 cells with the learned potential PET-MAD, 64 runs (156 atoms): 2,062 to 5,764 s each on 4 vCPUs (AMD EPYC, Intel Xeon).", "r²SCAN relaxation, 125 runs (156 atoms): 145 to 1,074 s each on 16 vCPUs (AMD EPYC, Intel Xeon).", "HSE06 single point, 4 runs (156 atoms): 440 to 993 s each on 16 vCPUs (AMD EPYC, Intel Xeon)."]}